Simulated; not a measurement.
{"material": "amorphous Al₀.₉Sc₀.₁O₁.₅ on GaN", "family": "amorphous insulators on GaN and silicon carbide", "design": {"channel": "GaN", "host": "Al", "guest": "Sc", "share": 0.1, "nitrogen": 0}, "what": "one periodic stack of amorphous Al₀.₉Sc₀.₁O₁.₅ and GaN(0001), with two interfaces", "formula": "Al45Ga120Sc5H18N120O84", "method": "Quenched from the melt with the learned potential PET-MAD, and partly relaxed in r²SCAN with the channel's inner planes held. The barriers use this stack's line-up, HSE06 edges for the channel, and dielectric-dependent PBE0 edges for the vibrating glass. The channel is two mirrored halves, whose backs are capped with hydrogen and face each other across a gap.", "check_against_measurements": {"summary": "Barriers for holes were compared with 18 photoemission values from three groups, mostly of simple oxides on GaN. A change of insulator within one group's values was 0.63 eV off, against 1.03 eV for predicting no change, but among the metal oxides alone it was hardly better than predicting no change. Barriers for electrons failed the same check (1.6 eV off, no better than no change), and oxynitrides, the interface's own dipole and the other properties are unchecked.", "properties": {"barrier for holes": {"bar": "missed, with an error in a change of 0.63 eV, where 0.5 was allowed and predicting no change gives 1.03", "least_change_taken_as_resolved": "0.65 eV"}}, "failed": {"barrier for electrons": "an error in a change of 1.63 eV, against a bar of 0.50 and 1.60 for predicting no change"}}, "known_limit": "Against 12 measured cases on GaN and SiC, ten of this method's conduction edges were within about 0.8 eV, as often high as low. MgO's was about 3 eV too low, and that of an oxide of Al and Ti 1.5 eV too high. So a change in the barrier for electrons between insulators was no better than predicting none.", "caveats": ["By our own rule, a cell is partly crystallised if its cations' strongest Bragg peak is over half a perfect crystal's. Glassy ones have 0.15 to 0.4 of it, and some lie between.", "The hybrid's gaps of these glasses can miss those of real films by about 2 eV either way. Silica's is 9.9 eV against a measured 8.9 (Afanas'ev and Stesmans, 2000), and MgO's barriers on GaN are 2.3 eV for holes and 0.1 for electrons, against a measured 1.2 and 2.8 (Supardan and colleagues, 2019)."], "against_photoemission": "This very pair wasn't compared. In the check's Al₂O₃ on GaN, the insulator's conduction edge over the channel's valence edge is 0.13 eV above the median of 3 series of measurements (whose values span 0.8 eV), and the barrier for holes is within 0.1 eV of the median of 2 series of measurements (whose values span 0.8 eV). This design may miss by another amount.", "quench_ps": 13.8, "partly_crystallised": false, "strongest_bragg_peak_of_the_cations": 0.169, "barriers_ev": {"electrons": 3.093, "holes": 0.754}, "r2scan_gap_at_one_k_point_ev": 1.676, "largest_force_left_ev_angstrom": 0.045, "structure_from_learned_potential": {"lattice_angstrom": [[9.567, 5.524, 0.0], [-9.567, 5.524, 0.0], [0.0, 0.0, 45.666]], "sites_fractional": [["Ga", 0.995, 0.4957, 0.6134], ["Ga", 0.1572, 0.8264, 0.6119], ["Ga", 0.0016, 0.0016, 0.6122], ["Ga", 0.1706, 0.3289, 0.6154], ["Ga", 0.3276, 0.6566, 0.6115], ["Ga", 0.3333, 0.1647, 0.613], ["Ga", 0.4984, 0.5007, 0.6134], ["Ga", 0.6696, 0.8339, 0.6129], ["Ga", 0.4928, 0.9848, 0.6155], ["Ga", 0.6614, 0.3336, 0.6157], ["Ga", 0.8251, 0.6607, 0.6131], ["Ga", 0.8382, 0.1703, 0.6172], ["N", 0.1625, 0.6616, 0.5991], ["N", 0.3308, 0.9934, 0.6011], ["N", 0.1691, 0.1652, 0.5988], ["N", 0.3316, 0.4947, 0.5991], ["N", 0.4975, 0.8254, 0.5996], ["N", 0.4975, 0.333, 0.5998], ["N", 0.6646, 0.6662, 0.5993], ["N", 0.8345, 0.0045, 0.6001], ["N", 0.662, 0.1613, 0.6043], ["N", 0.8276, 0.4945, 0.5995], ["N", 0.9929, 0.8292, 0.5999], ["N", 0.0039, 0.3328, 0.6013], ["Ga", 0.1659, 0.6655, 0.5567], ["Ga", 0.3336, 0.9994, 0.5576], ["Ga", 0.1674, 0.1673, 0.5569], ["Ga", 0.333, 0.4986, 0.5569], ["Ga", 0.5, 0.8326, 0.5571], ["Ga", 0.5, 0.3337, 0.5573], ["Ga", 0.6664, 0.6666, 0.5569], ["Ga", 0.8336, 0.0014, 0.5575], ["Ga", 0.6666, 0.1662, 0.559], ["Ga", 0.8323, 0.499, 0.5572], ["Ga", 0.9987, 0.8328, 0.557], ["Ga", 0.0009, 0.3329, 0.5581], ["N", 0.0, 0.5, 0.5435], ["N", 0.1667, 0.8333, 0.5435], ["N", 0.0, 0.0, 0.5435], ["N", 0.1667, 0.3333, 0.5435], ["N", 0.3333, 0.6667, 0.5435], ["N", 0.3333, 0.1667, 0.5435], ["N", 0.5, 0.5, 0.5435], ["N", 0.6667, 0.8333, 0.5435], ["N", 0.5, 0.0, 0.5435], ["N", 0.6667, 0.3333, 0.5435], ["N", 0.8333, 0.6667, 0.5435], ["N", 0.8333, 0.1667, 0.5435], ["Ga", 0.0, 0.5, 0.5007], ["Ga", 0.1667, 0.8333, 0.5007], ["Ga", 0.0, 0.0, 0.5007], ["Ga", 0.1667, 0.3333, 0.5007], ["Ga", 0.3333, 0.6667, 0.5007], ["Ga", 0.3333, 0.1667, 0.5007], ["Ga", 0.5, 0.5, 0.5007], ["Ga", 0.6667, 0.8333, 0.5007], ["Ga", 0.5, 0.0, 0.5007], ["Ga", 0.6667, 0.3333, 0.5007], ["Ga", 0.8333, 0.6667, 0.5007], ["Ga", 0.8333, 0.1667, 0.5007], ["N", 0.1667, 0.6667, 0.4866], ["N", 0.3333, 1.0, 0.4866], ["N", 0.1667, 0.1667, 0.4866], ["N", 0.3333, 0.5, 0.4866], ["N", 0.5, 0.8333, 0.4866], ["N", 0.5, 0.3333, 0.4866], ["N", 0.6667, 0.6667, 0.4866], ["N", 0.8333, 1.0, 0.4866], ["N", 0.6667, 0.1667, 0.4866], ["N", 0.8333, 0.5, 0.4866], ["N", 0.0, 0.8333, 0.4866], ["N", 1.0, 0.3333, 0.4866], ["Ga", 0.1667, 0.6667, 0.4438], ["Ga", 0.3333, 1.0, 0.4438], ["Ga", 0.1667, 0.1667, 0.4438], ["Ga", 0.3333, 0.5, 0.4438], ["Ga", 0.5, 0.8333, 0.4438], ["Ga", 0.5, 0.3333, 0.4438], ["Ga", 0.6667, 0.6667, 0.4438], ["Ga", 0.8333, 1.0, 0.4438], ["Ga", 0.6667, 0.1667, 0.4438], ["Ga", 0.8333, 0.5, 0.4438], ["Ga", 0.0, 0.8333, 0.4438], ["Ga", 1.0, 0.3333, 0.4438], ["N", 0.0, 0.5, 0.4298], ["N", 0.1667, 0.8333, 0.4298], ["N", 0.0, 0.0, 0.4298], ["N", 0.1667, 0.3333, 0.4298], ["N", 0.3333, 0.6667, 0.4298], ["N", 0.3333, 0.1667, 0.4298], ["N", 0.5, 0.5, 0.4298], ["N", 0.6667, 0.8333, 0.4298], ["N", 0.5, 0.0, 0.4298], ["N", 0.6667, 0.3333, 0.4298], ["N", 0.8333, 0.6667, 0.4298], ["N", 0.8333, 0.1667, 0.4298], ["Ga", 0.0, 0.5, 0.3869], ["Ga", 0.1667, 0.8333, 0.3869], ["Ga", 0.0, 0.0, 0.3869], ["Ga", 0.1667, 0.3333, 0.3869], ["Ga", 0.3333, 0.6667, 0.3869], ["Ga", 0.3333, 0.1667, 0.3869], ["Ga", 0.5, 0.5, 0.3869], ["Ga", 0.6667, 0.8333, 0.3869], ["Ga", 0.5, 0.0, 0.3869], ["Ga", 0.6667, 0.3333, 0.3869], ["Ga", 0.8333, 0.6667, 0.3869], ["Ga", 0.8333, 0.1667, 0.3869], ["N", 0.1667, 0.6667, 0.3729], ["N", 0.3333, 1.0, 0.3729], ["N", 0.1667, 0.1667, 0.3729], ["N", 0.3333, 0.5, 0.3729], ["N", 0.5, 0.8333, 0.3729], ["N", 0.5, 0.3333, 0.3729], ["N", 0.6667, 0.6667, 0.3729], ["N", 0.8333, 1.0, 0.3729], ["N", 0.6667, 0.1667, 0.3729], ["N", 0.8333, 0.5, 0.3729], ["N", 0.0, 0.8333, 0.3729], ["N", 1.0, 0.3333, 0.3729], ["H", 0.3333, 1.0, 0.3506], ["H", 0.1667, 0.1667, 0.3506], ["H", 0.3333, 0.5, 0.3506], ["H", 0.5, 0.8333, 0.3506], ["H", 0.6667, 0.6667, 0.3506], ["H", 0.6667, 0.1667, 0.3506], ["H", 0.8333, 0.5, 0.3506], ["H", 0.0, 0.8333, 0.3506], ["H", 1.0, 0.3333, 0.3506], ["Ga", 0.0056, 0.5034, 0.0018], ["Ga", 0.1751, 0.8312, 0.0003], ["Ga", 0.0101, 0.0059, 0.0004], ["Ga", 0.1783, 0.3343, 0.0002], ["Ga", 0.3315, 0.6637, 0.9991], ["Ga", 0.3386, 0.1647, 0.0011], ["Ga", 0.5088, 0.51, 0.9992], ["Ga", 0.6773, 0.8362, 0.9987], ["Ga", 0.5107, 0.0072, 0.9997], ["Ga", 0.6779, 0.3393, 0.0001], ["Ga", 0.8416, 0.6709, 0.0034], ["Ga", 0.8375, 0.169, 0.0018], ["N", 0.1724, 0.6679, 0.0158], ["N", 0.3415, 0.9997, 0.0145], ["N", 0.1747, 0.1685, 0.0152], ["N", 0.3403, 0.5028, 0.0144], ["N", 0.5056, 0.8345, 0.0108], ["N", 0.5065, 0.3379, 0.0115], ["N", 0.6728, 0.6714, 0.015], ["N", 0.8408, 0.0028, 0.0143], ["N", 0.6725, 0.1709, 0.015], ["N", 0.8383, 0.5022, 0.0161], ["N", 0.0117, 0.8401, 0.0136], ["N", 0.0086, 0.3344, 0.0129], ["Ga", 0.1677, 0.6671, 0.0576], ["Ga", 0.3343, 0.9996, 0.057], ["Ga", 0.1674, 0.167, 0.0574], ["Ga", 0.3343, 0.5006, 0.0568], ["Ga", 0.5006, 0.8332, 0.0557], ["Ga", 0.5012, 0.3346, 0.0561], ["Ga", 0.6667, 0.6672, 0.0572], ["Ga", 0.834, 0.9997, 0.0569], ["Ga", 0.6669, 0.1671, 0.0574], ["Ga", 0.8336, 0.4997, 0.0579], ["Ga", 0.0023, 0.8349, 0.057], ["Ga", 0.0016, 0.3337, 0.0567], ["N", 0.0, 0.5, 0.0709], ["N", 0.1667, 0.8333, 0.0709], ["N", 0.0, 0.0, 0.0709], ["N", 0.1667, 0.3333, 0.0709], ["N", 0.3333, 0.6667, 0.0709], ["N", 0.3333, 0.1667, 0.0709], ["N", 0.5, 0.5, 0.0709], ["N", 0.6667, 0.8333, 0.0709], ["N", 0.5, 0.0, 0.0709], ["N", 0.6667, 0.3333, 0.0709], ["N", 0.8333, 0.6667, 0.0709], ["N", 0.8333, 0.1667, 0.0709], ["Ga", 0.0, 0.5, 0.1137], ["Ga", 0.1667, 0.8333, 0.1137], ["Ga", 0.0, 0.0, 0.1137], ["Ga", 0.1667, 0.3333, 0.1137], ["Ga", 0.3333, 0.6667, 0.1137], ["Ga", 0.3333, 0.1667, 0.1137], ["Ga", 0.5, 0.5, 0.1137], ["Ga", 0.6667, 0.8333, 0.1137], ["Ga", 0.5, 0.0, 0.1137], ["Ga", 0.6667, 0.3333, 0.1137], ["Ga", 0.8333, 0.6667, 0.1137], ["Ga", 0.8333, 0.1667, 0.1137], ["N", 0.1667, 0.6667, 0.1278], ["N", 0.3333, 1.0, 0.1278], ["N", 0.1667, 0.1667, 0.1278], ["N", 0.3333, 0.5, 0.1278], ["N", 0.5, 0.8333, 0.1278], ["N", 0.5, 0.3333, 0.1278], ["N", 0.6667, 0.6667, 0.1278], ["N", 0.8333, 1.0, 0.1278], ["N", 0.6667, 0.1667, 0.1278], ["N", 0.8333, 0.5, 0.1278], ["N", 0.0, 0.8333, 0.1278], ["N", 1.0, 0.3333, 0.1278], ["Ga", 0.1667, 0.6667, 0.1706], ["Ga", 0.3333, 1.0, 0.1706], ["Ga", 0.1667, 0.1667, 0.1706], ["Ga", 0.3333, 0.5, 0.1706], ["Ga", 0.5, 0.8333, 0.1706], ["Ga", 0.5, 0.3333, 0.1706], ["Ga", 0.6667, 0.6667, 0.1706], ["Ga", 0.8333, 1.0, 0.1706], ["Ga", 0.6667, 0.1667, 0.1706], ["Ga", 0.8333, 0.5, 0.1706], ["Ga", 0.0, 0.8333, 0.1706], ["Ga", 1.0, 0.3333, 0.1706], ["N", 0.0, 0.5, 0.1846], ["N", 0.1667, 0.8333, 0.1846], ["N", 0.0, 0.0, 0.1846], ["N", 0.1667, 0.3333, 0.1846], ["N", 0.3333, 0.6667, 0.1846], ["N", 0.3333, 0.1667, 0.1846], ["N", 0.5, 0.5, 0.1846], ["N", 0.6667, 0.8333, 0.1846], ["N", 0.5, 0.0, 0.1846], ["N", 0.6667, 0.3333, 0.1846], ["N", 0.8333, 0.6667, 0.1846], ["N", 0.8333, 0.1667, 0.1846], ["Ga", 0.0, 0.5, 0.2275], ["Ga", 0.1667, 0.8333, 0.2275], ["Ga", 0.0, 0.0, 0.2275], ["Ga", 0.1667, 0.3333, 0.2275], ["Ga", 0.3333, 0.6667, 0.2275], ["Ga", 0.3333, 0.1667, 0.2275], ["Ga", 0.5, 0.5, 0.2275], ["Ga", 0.6667, 0.8333, 0.2275], ["Ga", 0.5, 0.0, 0.2275], ["Ga", 0.6667, 0.3333, 0.2275], ["Ga", 0.8333, 0.6667, 0.2275], ["Ga", 0.8333, 0.1667, 0.2275], ["N", 0.1667, 0.6667, 0.2415], ["N", 0.3333, 1.0, 0.2415], ["N", 0.1667, 0.1667, 0.2415], ["N", 0.3333, 0.5, 0.2415], ["N", 0.5, 0.8333, 0.2415], ["N", 0.5, 0.3333, 0.2415], ["N", 0.6667, 0.6667, 0.2415], ["N", 0.8333, 1.0, 0.2415], ["N", 0.6667, 0.1667, 0.2415], ["N", 0.8333, 0.5, 0.2415], ["N", 0.0, 0.8333, 0.2415], ["N", 1.0, 0.3333, 0.2415], ["H", 0.3333, 1.0, 0.2638], ["H", 0.1667, 0.1667, 0.2638], ["H", 0.3333, 0.5, 0.2638], ["H", 0.5, 0.8333, 0.2638], ["H", 0.6667, 0.6667, 0.2638], ["H", 0.6667, 0.1667, 0.2638], ["H", 0.8333, 0.5, 0.2638], ["H", 0.0, 0.8333, 0.2638], ["H", 1.0, 0.3333, 0.2638], ["O", 0.3051, 0.4616, 0.8531], ["O", 0.3023, 0.4377, 0.7068], ["O", 0.8342, 0.4176, 0.7574], ["O", 0.4307, 0.1276, 0.8036], ["O", 0.4745, 0.7049, 0.6974], ["O", 0.5464, 0.3517, 0.7497], ["Al", 0.1296, 0.3283, 0.7205], ["O", 0.2449, 0.1671, 0.9069], ["O", 0.3, 0.1111, 0.9617], ["O", 0.975, 0.6281, 0.7053], ["Al", 0.5091, 0.0795, 0.8324], ["O", 0.9837, 0.9133, 0.7542], ["O", 0.8893, 0.0875, 0.9109], ["O", 0.2244, 0.3328, 0.6543], ["Al", 0.195, 0.1671, 0.9427], ["Al", 0.7309, 0.4684, 0.7362], ["Al", 0.8563, 0.2762, 0.7639], ["O", 0.0827, 0.6924, 0.8575], ["Al", 0.8441, 0.5264, 0.9439], ["O", 0.2549, 0.7845, 0.7024], ["O", 0.0234, 0.0539, 0.9597], ["O", 0.3107, 0.4655, 0.9084], ["Al", 0.0544, 0.0103, 0.7221], ["O", 0.4763, 0.3577, 0.6965], ["O", 0.5972, 0.0103, 0.8102], ["Al", 0.4867, 0.6264, 0.8509], ["O", 0.706, 0.1241, 0.7492], ["Al", 0.3891, 0.8458, 0.8867], ["O", 0.7332, 0.8491, 0.9591], ["O", 0.2135, 0.4487, 0.7925], ["O", 0.4508, 0.5399, 0.7539], ["O", 0.7425, 0.7498, 0.9058], ["Al", 0.3437, 0.9894, 0.9458], ["O", 0.8735, 0.2242, 0.7987], ["O", 0.3087, 0.9618, 0.7513], ["O", 0.6693, 0.2156, 0.8459], ["O", 0.6717, 0.7828, 0.851], ["Sc", 0.3922, 0.9113, 0.7809], ["O", 0.2033, 0.0386, 0.7018], ["O", 0.2175, 0.8237, 0.9605], ["O", 0.2441, 0.6799, 0.9062], ["Al", 0.1467, 0.6552, 0.9393], ["Al", 0.6525, 0.1322, 0.7131], ["O", 0.5303, 0.6265, 0.8115], ["O", 0.7585, 0.3044, 0.7011], ["Al", 0.6984, 0.6744, 0.9422], ["O", 0.7546, 0.2475, 0.9063], ["O", 0.1019, 0.119, 0.7981], ["Al", 0.9075, 0.352, 0.6793], ["Sc", 0.3606, 0.3451, 0.8777], ["Al", 0.5265, 0.3128, 0.7884], ["O", 0.501, 0.2508, 0.8866], ["O", 0.69, 0.8014, 0.7427], ["O", 0.5172, 0.5694, 0.9594], ["O", 0.4881, 0.8265, 0.7593], ["Al", 0.9833, 0.9213, 0.7936], ["Al", 0.7658, 0.1437, 0.8276], ["O", 0.8097, 0.628, 0.7571], ["O", 0.4469, 0.9019, 0.6547], ["O", 0.03, 0.4168, 0.8826], ["O", 0.8995, 0.8832, 0.7028], ["Al", 0.2484, 0.5442, 0.8817], ["Al", 0.7187, 0.7508, 0.8166], ["Al", 0.84, 0.5636, 0.7907], ["Al", 0.115, 0.7533, 0.8223], ["Al", 0.8997, 0.2303, 0.8895], ["Al", 0.1106, 0.6069, 0.7183], ["O", 0.6796, 0.004, 0.6967], ["O", 0.9536, 0.4901, 0.6533], ["Al", 0.8586, 0.0216, 0.9462], ["O", 0.6906, 0.8659, 0.6525], ["O", 0.8075, 0.6356, 0.6536], ["O", 0.9837, 0.612, 0.9172], ["O", 0.0103, 0.5931, 0.8003], ["O", 0.026, 0.0347, 0.6514], ["Al", 0.6341, 0.5079, 0.6742], ["O", 0.682, 0.4287, 0.8043], ["O", 0.7939, 0.4899, 0.874], ["O", 0.2775, 0.6077, 0.9604], ["O", 0.3881, 0.9737, 0.8583], ["O", 0.2912, 0.6212, 0.6526], ["Al", 0.2559, 0.1226, 0.8145], ["Al", 0.3383, 0.0876, 0.8825], ["Al", 0.9603, 0.6458, 0.6686], ["O", 0.2356, 0.3297, 0.961], ["O", 0.8645, 0.7277, 0.81], ["O", 0.8307, 0.6626, 0.9639], ["Al", 0.1799, 0.1563, 0.6713], ["O", 0.8021, 0.1349, 0.9615], ["Al", 0.6899, 0.1861, 0.943], ["O", 0.6221, 0.348, 0.655], ["O", 0.0612, 0.4322, 0.7018], ["O", 0.0587, 0.159, 0.7011], ["O", 0.3297, 0.1532, 0.6537], ["Al", 0.5621, 0.8589, 0.6765], ["O", 0.3921, 0.7062, 0.865], ["O", 0.3311, 0.9627, 0.9089], ["O", 0.2638, 0.7491, 0.8054], ["O", 0.52, 0.0557, 0.9587], ["O", 0.7096, 0.5792, 0.7085], ["O", 0.1808, 0.6037, 0.7505], ["Al", 0.1279, 0.2678, 0.7782], ["Sc", 0.862, 0.0128, 0.6778], ["Al", 0.5063, 0.7046, 0.7366], ["O", 0.3763, 0.324, 0.7989], ["Al", 0.673, 0.3059, 0.8783], ["O", 0.8351, 0.1144, 0.8591], ["Al", 0.7065, 0.5835, 0.8889], ["O", 0.1372, 0.9213, 0.8111], ["O", 0.8103, 0.9162, 0.7986], ["Al", 0.9816, 0.559, 0.8808], ["Al", 0.4083, 0.384, 0.7315], ["O", 0.7261, 0.3452, 0.9606], ["O", 0.1286, 0.7739, 0.6517], ["Sc", 0.7249, 0.9165, 0.8843], ["O", 0.0012, 0.5355, 0.9633], ["Al", 0.3056, 0.9632, 0.7144], ["Al", 0.1606, 0.5827, 0.7875], ["Sc", 0.6916, 0.9519, 0.7706], ["Al", 0.8163, 0.7544, 0.7322], ["O", 0.4791, 0.0926, 0.7003], ["Al", 0.2764, 0.7666, 0.6656], ["O", 0.2842, 0.1566, 0.852], ["O", 0.8755, 0.2013, 0.6575], ["Al", 0.351, 0.513, 0.6723], ["O", 0.5094, 0.5384, 0.6538], ["O", 0.231, 0.269, 0.7466], ["O", 0.0104, 0.2757, 0.7513], ["O", 0.5667, 0.9213, 0.899], ["Al", 0.4792, 0.2242, 0.6774], ["O", 0.55, 0.5232, 0.87], ["Al", 0.3416, 0.5027, 0.945], ["Al", 0.3945, 0.4905, 0.7915], ["O", 0.6934, 0.5167, 0.9244]]}, "structure_after_r2scan": {"lattice_angstrom": [[9.567, 5.524, 0.0], [-9.567, 5.524, 0.0], [0.0, 0.0, 45.666]], "sites_fractional": [["Ga", 0.9933, 0.4955, 0.6135], ["Ga", 0.1558, 0.826, 0.6123], ["Ga", 0.9997, 0.0008, 0.6127], ["Ga", 0.1681, 0.3283, 0.6156], ["Ga", 0.3253, 0.6559, 0.6119], ["Ga", 0.3309, 0.1644, 0.6138], ["Ga", 0.4959, 0.5, 0.6143], ["Ga", 0.6671, 0.8326, 0.613], ["Ga", 0.4908, 0.984, 0.6158], ["Ga", 0.6591, 0.3339, 0.6165], ["Ga", 0.8225, 0.6598, 0.6137], ["Ga", 0.8368, 0.1694, 0.6168], ["N", 0.161, 0.6614, 0.5991], ["N", 0.3293, 0.9936, 0.6013], ["N", 0.1671, 0.1646, 0.599], ["N", 0.33, 0.4944, 0.5993], ["N", 0.4954, 0.8247, 0.5996], ["N", 0.4953, 0.3326, 0.6001], ["N", 0.6622, 0.6647, 0.5995], ["N", 0.8325, 0.0029, 0.6001], ["N", 0.6601, 0.1614, 0.6044], ["N", 0.8254, 0.494, 0.5997], ["N", 0.9911, 0.8284, 0.6001], ["N", 0.0023, 0.333, 0.6009], ["Ga", 0.1658, 0.6655, 0.5569], ["Ga", 0.3334, 0.9996, 0.5579], ["Ga", 0.1672, 0.1673, 0.5572], ["Ga", 0.3329, 0.4986, 0.5572], ["Ga", 0.4997, 0.8324, 0.5573], ["Ga", 0.4997, 0.3337, 0.5577], ["Ga", 0.666, 0.6663, 0.5572], ["Ga", 0.8335, 0.0012, 0.5577], ["Ga", 0.6661, 0.1663, 0.5592], ["Ga", 0.8319, 0.4989, 0.5575], ["Ga", 0.9983, 0.8327, 0.5573], ["Ga", 0.0009, 0.3332, 0.5581], ["N", 0.0, 0.5, 0.5435], ["N", 0.1667, 0.8333, 0.5435], ["N", 0.0, 0.0, 0.5435], ["N", 0.1667, 0.3333, 0.5435], ["N", 0.3333, 0.6667, 0.5435], ["N", 0.3333, 0.1667, 0.5435], ["N", 0.5, 0.5, 0.5435], ["N", 0.6667, 0.8333, 0.5435], ["N", 0.5, 0.0, 0.5435], ["N", 0.6667, 0.3333, 0.5435], ["N", 0.8333, 0.6667, 0.5435], ["N", 0.8333, 0.1667, 0.5435], ["Ga", 0.0, 0.5, 0.5007], ["Ga", 0.1667, 0.8333, 0.5007], ["Ga", 0.0, 0.0, 0.5007], ["Ga", 0.1667, 0.3333, 0.5007], ["Ga", 0.3333, 0.6667, 0.5007], ["Ga", 0.3333, 0.1667, 0.5007], ["Ga", 0.5, 0.5, 0.5007], ["Ga", 0.6667, 0.8333, 0.5007], ["Ga", 0.5, 0.0, 0.5007], ["Ga", 0.6667, 0.3333, 0.5007], ["Ga", 0.8333, 0.6667, 0.5007], ["Ga", 0.8333, 0.1667, 0.5007], ["N", 0.1667, 0.6667, 0.4866], ["N", 0.3333, 1.0, 0.4866], ["N", 0.1667, 0.1667, 0.4866], ["N", 0.3333, 0.5, 0.4866], ["N", 0.5, 0.8333, 0.4866], ["N", 0.5, 0.3333, 0.4866], ["N", 0.6667, 0.6667, 0.4866], ["N", 0.8333, 1.0, 0.4866], ["N", 0.6667, 0.1667, 0.4866], ["N", 0.8333, 0.5, 0.4866], ["N", 0.0, 0.8333, 0.4866], ["N", 1.0, 0.3333, 0.4866], ["Ga", 0.1667, 0.6667, 0.4438], ["Ga", 0.3333, 1.0, 0.4438], ["Ga", 0.1667, 0.1667, 0.4438], ["Ga", 0.3333, 0.5, 0.4438], ["Ga", 0.5, 0.8333, 0.4438], ["Ga", 0.5, 0.3333, 0.4438], ["Ga", 0.6667, 0.6667, 0.4438], ["Ga", 0.8333, 1.0, 0.4438], ["Ga", 0.6667, 0.1667, 0.4438], ["Ga", 0.8333, 0.5, 0.4438], ["Ga", 0.0, 0.8333, 0.4438], ["Ga", 1.0, 0.3333, 0.4438], ["N", 0.0, 0.5, 0.4298], ["N", 0.1667, 0.8333, 0.4298], ["N", 0.0, 0.0, 0.4298], ["N", 0.1667, 0.3333, 0.4298], ["N", 0.3333, 0.6667, 0.4298], ["N", 0.3333, 0.1667, 0.4298], ["N", 0.5, 0.5, 0.4298], ["N", 0.6667, 0.8333, 0.4298], ["N", 0.5, 0.0, 0.4298], ["N", 0.6667, 0.3333, 0.4298], ["N", 0.8333, 0.6667, 0.4298], ["N", 0.8333, 0.1667, 0.4298], ["Ga", 0.0, 0.5, 0.3869], ["Ga", 0.1667, 0.8333, 0.3869], ["Ga", 0.0, 0.0, 0.3869], ["Ga", 0.1667, 0.3333, 0.3869], ["Ga", 0.3333, 0.6667, 0.3869], ["Ga", 0.3333, 0.1667, 0.3869], ["Ga", 0.5, 0.5, 0.3869], ["Ga", 0.6667, 0.8333, 0.3869], ["Ga", 0.5, 0.0, 0.3869], ["Ga", 0.6667, 0.3333, 0.3869], ["Ga", 0.8333, 0.6667, 0.3869], ["Ga", 0.8333, 0.1667, 0.3869], ["N", 0.1667, 0.6667, 0.3729], ["N", 0.3333, 1.0, 0.3729], ["N", 0.1667, 0.1667, 0.3729], ["N", 0.3333, 0.5, 0.3729], ["N", 0.5, 0.8333, 0.3729], ["N", 0.5, 0.3333, 0.3729], ["N", 0.6667, 0.6667, 0.3729], ["N", 0.8333, 1.0, 0.3729], ["N", 0.6667, 0.1667, 0.3729], ["N", 0.8333, 0.5, 0.3729], ["N", 0.0, 0.8333, 0.3729], ["N", 1.0, 0.3333, 0.3729], ["H", 0.3333, 1.0, 0.3506], ["H", 0.1667, 0.1667, 0.3506], ["H", 0.3333, 0.5, 0.3506], ["H", 0.5, 0.8333, 0.3506], ["H", 0.6667, 0.6667, 0.3506], ["H", 0.6667, 0.1667, 0.3506], ["H", 0.8333, 0.5, 0.3506], ["H", 0.0, 0.8333, 0.3506], ["H", 1.0, 0.3333, 0.3506], ["Ga", 0.0027, 0.5047, 0.0014], ["Ga", 0.1716, 0.8324, 0.0004], ["Ga", 0.0065, 0.0075, 0.0002], ["Ga", 0.1754, 0.3358, 0.0004], ["Ga", 0.3283, 0.665, 0.999], ["Ga", 0.3352, 0.1658, 0.0011], ["Ga", 0.5052, 0.5114, 0.999], ["Ga", 0.6742, 0.8372, 0.9986], ["Ga", 0.507, 0.0083, 0.9994], ["Ga", 0.6748, 0.3401, 0.9999], ["Ga", 0.8379, 0.6713, 0.0031], ["Ga", 0.8338, 0.1698, 0.0015], ["N", 0.1693, 0.6689, 0.0158], ["N", 0.3386, 0.001, 0.0145], ["N", 0.1716, 0.1696, 0.0152], ["N", 0.3376, 0.5042, 0.0145], ["N", 0.5029, 0.836, 0.0109], ["N", 0.5037, 0.3392, 0.0115], ["N", 0.6697, 0.6724, 0.0151], ["N", 0.8379, 0.0041, 0.0143], ["N", 0.6694, 0.1718, 0.015], ["N", 0.8355, 0.503, 0.016], ["N", 0.0082, 0.8412, 0.0135], ["N", 0.0054, 0.3354, 0.0128], ["Ga", 0.1673, 0.6671, 0.0574], ["Ga", 0.3341, 0.9997, 0.0569], ["Ga", 0.167, 0.167, 0.0573], ["Ga", 0.3341, 0.5008, 0.0568], ["Ga", 0.5003, 0.8334, 0.0555], ["Ga", 0.5009, 0.3349, 0.0559], ["Ga", 0.6663, 0.6673, 0.0571], ["Ga", 0.8337, 1.0, 0.0568], ["Ga", 0.6665, 0.1672, 0.0572], ["Ga", 0.8333, 0.4999, 0.0577], ["Ga", 0.0019, 0.835, 0.0567], ["Ga", 0.0011, 0.3338, 0.0564], ["N", 0.0, 0.5, 0.0709], ["N", 0.1667, 0.8333, 0.0709], ["N", 0.0, 0.0, 0.0709], ["N", 0.1667, 0.3333, 0.0709], ["N", 0.3333, 0.6667, 0.0709], ["N", 0.3333, 0.1667, 0.0709], ["N", 0.5, 0.5, 0.0709], ["N", 0.6667, 0.8333, 0.0709], ["N", 0.5, 0.0, 0.0709], ["N", 0.6667, 0.3333, 0.0709], ["N", 0.8333, 0.6667, 0.0709], ["N", 0.8333, 0.1667, 0.0709], ["Ga", 0.0, 0.5, 0.1137], ["Ga", 0.1667, 0.8333, 0.1137], ["Ga", 0.0, 0.0, 0.1137], ["Ga", 0.1667, 0.3333, 0.1137], ["Ga", 0.3333, 0.6667, 0.1137], ["Ga", 0.3333, 0.1667, 0.1137], ["Ga", 0.5, 0.5, 0.1137], ["Ga", 0.6667, 0.8333, 0.1137], ["Ga", 0.5, 0.0, 0.1137], ["Ga", 0.6667, 0.3333, 0.1137], ["Ga", 0.8333, 0.6667, 0.1137], ["Ga", 0.8333, 0.1667, 0.1137], ["N", 0.1667, 0.6667, 0.1278], ["N", 0.3333, 1.0, 0.1278], ["N", 0.1667, 0.1667, 0.1278], ["N", 0.3333, 0.5, 0.1278], ["N", 0.5, 0.8333, 0.1278], ["N", 0.5, 0.3333, 0.1278], ["N", 0.6667, 0.6667, 0.1278], ["N", 0.8333, 1.0, 0.1278], ["N", 0.6667, 0.1667, 0.1278], ["N", 0.8333, 0.5, 0.1278], ["N", 0.0, 0.8333, 0.1278], ["N", 1.0, 0.3333, 0.1278], ["Ga", 0.1667, 0.6667, 0.1706], ["Ga", 0.3333, 1.0, 0.1706], ["Ga", 0.1667, 0.1667, 0.1706], ["Ga", 0.3333, 0.5, 0.1706], ["Ga", 0.5, 0.8333, 0.1706], ["Ga", 0.5, 0.3333, 0.1706], ["Ga", 0.6667, 0.6667, 0.1706], ["Ga", 0.8333, 1.0, 0.1706], ["Ga", 0.6667, 0.1667, 0.1706], ["Ga", 0.8333, 0.5, 0.1706], ["Ga", 0.0, 0.8333, 0.1706], ["Ga", 1.0, 0.3333, 0.1706], ["N", 0.0, 0.5, 0.1846], ["N", 0.1667, 0.8333, 0.1846], ["N", 0.0, 0.0, 0.1846], ["N", 0.1667, 0.3333, 0.1846], ["N", 0.3333, 0.6667, 0.1846], ["N", 0.3333, 0.1667, 0.1846], ["N", 0.5, 0.5, 0.1846], ["N", 0.6667, 0.8333, 0.1846], ["N", 0.5, 0.0, 0.1846], ["N", 0.6667, 0.3333, 0.1846], ["N", 0.8333, 0.6667, 0.1846], ["N", 0.8333, 0.1667, 0.1846], ["Ga", 0.0, 0.5, 0.2275], ["Ga", 0.1667, 0.8333, 0.2275], ["Ga", 0.0, 0.0, 0.2275], ["Ga", 0.1667, 0.3333, 0.2275], ["Ga", 0.3333, 0.6667, 0.2275], ["Ga", 0.3333, 0.1667, 0.2275], ["Ga", 0.5, 0.5, 0.2275], ["Ga", 0.6667, 0.8333, 0.2275], ["Ga", 0.5, 0.0, 0.2275], ["Ga", 0.6667, 0.3333, 0.2275], ["Ga", 0.8333, 0.6667, 0.2275], ["Ga", 0.8333, 0.1667, 0.2275], ["N", 0.1667, 0.6667, 0.2415], ["N", 0.3333, 1.0, 0.2415], ["N", 0.1667, 0.1667, 0.2415], ["N", 0.3333, 0.5, 0.2415], ["N", 0.5, 0.8333, 0.2415], ["N", 0.5, 0.3333, 0.2415], ["N", 0.6667, 0.6667, 0.2415], ["N", 0.8333, 1.0, 0.2415], ["N", 0.6667, 0.1667, 0.2415], ["N", 0.8333, 0.5, 0.2415], ["N", 0.0, 0.8333, 0.2415], ["N", 1.0, 0.3333, 0.2415], ["H", 0.3333, 1.0, 0.2638], ["H", 0.1667, 0.1667, 0.2638], ["H", 0.3333, 0.5, 0.2638], ["H", 0.5, 0.8333, 0.2638], ["H", 0.6667, 0.6667, 0.2638], ["H", 0.6667, 0.1667, 0.2638], ["H", 0.8333, 0.5, 0.2638], ["H", 0.0, 0.8333, 0.2638], ["H", 1.0, 0.3333, 0.2638], ["O", 0.2904, 0.464, 0.8535], ["O", 0.2904, 0.4311, 0.7068], ["O", 0.811, 0.413, 0.7545], ["O", 0.4154, 0.1325, 0.8043], ["O", 0.4629, 0.6998, 0.6975], ["O", 0.5258, 0.3571, 0.7524], ["Al", 0.117, 0.3271, 0.7211], ["O", 0.2361, 0.1709, 0.9073], ["O", 0.2923, 0.1126, 0.962], ["O", 0.9709, 0.6358, 0.7052], ["Al", 0.4949, 0.0822, 0.8324], ["O", 0.9694, 0.9175, 0.7554], ["O", 0.8808, 0.0918, 0.9107], ["O", 0.2183, 0.3315, 0.6545], ["Al", 0.1884, 0.1707, 0.9429], ["Al", 0.7065, 0.4751, 0.7401], ["Al", 0.8377, 0.2775, 0.7628], ["O", 0.0701, 0.6977, 0.8579], ["Al", 0.8329, 0.5258, 0.9434], ["O", 0.2502, 0.786, 0.703], ["O", 0.0166, 0.0578, 0.9599], ["O", 0.2973, 0.4677, 0.9087], ["Al", 0.045, 0.0119, 0.7232], ["O", 0.4715, 0.358, 0.6981], ["O", 0.5821, 0.0133, 0.8098], ["Al", 0.4703, 0.6294, 0.8511], ["O", 0.6894, 0.1218, 0.7487], ["Al", 0.3766, 0.849, 0.8869], ["O", 0.7282, 0.8515, 0.9591], ["O", 0.1929, 0.4507, 0.7934], ["O", 0.4315, 0.541, 0.7546], ["O", 0.7308, 0.7514, 0.9056], ["Al", 0.3352, 0.9909, 0.9457], ["O", 0.859, 0.2319, 0.7982], ["O", 0.2915, 0.9637, 0.7516], ["O", 0.6562, 0.2169, 0.8458], ["O", 0.6515, 0.7887, 0.8514], ["Sc", 0.3763, 0.9132, 0.781], ["O", 0.1937, 0.0403, 0.7025], ["O", 0.2093, 0.8254, 0.9607], ["O", 0.2334, 0.6832, 0.9068], ["Al", 0.1358, 0.6574, 0.9393], ["Al", 0.6437, 0.1265, 0.7119], ["O", 0.5132, 0.6307, 0.8117], ["O", 0.7522, 0.2883, 0.6974], ["Al", 0.6903, 0.6764, 0.9419], ["O", 0.7443, 0.2495, 0.906], ["O", 0.0837, 0.1241, 0.7996], ["Al", 0.9057, 0.3481, 0.6782], ["Sc", 0.3462, 0.3466, 0.8773], ["Al", 0.5095, 0.3179, 0.7908], ["O", 0.4896, 0.2534, 0.8865], ["O", 0.6745, 0.8024, 0.7431], ["O", 0.5098, 0.572, 0.9596], ["O", 0.4708, 0.8276, 0.7588], ["Al", 0.9679, 0.9288, 0.7949], ["Al", 0.7523, 0.1455, 0.8269], ["O", 0.7916, 0.6345, 0.7602], ["O", 0.4425, 0.8983, 0.6546], ["O", 0.0182, 0.4209, 0.8827], ["O", 0.8904, 0.8842, 0.7039], ["Al", 0.2349, 0.5472, 0.8821], ["Al", 0.7001, 0.7585, 0.8172], ["Al", 0.8228, 0.5779, 0.7945], ["Al", 0.1021, 0.7602, 0.8229], ["Al", 0.8894, 0.2334, 0.8889], ["Al", 0.0995, 0.607, 0.7185], ["O", 0.672, 0.9969, 0.6967], ["O", 0.95, 0.4893, 0.6531], ["Al", 0.8519, 0.024, 0.9457], ["O", 0.6849, 0.8615, 0.6525], ["O", 0.8021, 0.634, 0.6541], ["O", 0.9723, 0.6144, 0.9173], ["O", 0.9916, 0.5995, 0.801], ["O", 0.0216, 0.0323, 0.6519], ["Al", 0.6281, 0.5083, 0.6757], ["O", 0.6671, 0.4346, 0.8057], ["O", 0.7811, 0.4916, 0.874], ["O", 0.2701, 0.6097, 0.9608], ["O", 0.376, 0.9768, 0.8585], ["O", 0.2851, 0.6192, 0.6527], ["Al", 0.2395, 0.1273, 0.815], ["Al", 0.3262, 0.0905, 0.8827], ["Al", 0.9558, 0.6448, 0.6686], ["O", 0.2305, 0.3329, 0.9613], ["O", 0.8478, 0.7369, 0.8129], ["O", 0.8205, 0.661, 0.964], ["Al", 0.1731, 0.1558, 0.672], ["O", 0.7936, 0.1353, 0.9614], ["Al", 0.6811, 0.1858, 0.9424], ["O", 0.6144, 0.3499, 0.6554], ["O", 0.0556, 0.4349, 0.7017], ["O", 0.0488, 0.1588, 0.7015], ["O", 0.3245, 0.1542, 0.6544], ["Al", 0.556, 0.8528, 0.6765], ["O", 0.3763, 0.7092, 0.8651], ["O", 0.3179, 0.9648, 0.909], ["O", 0.2469, 0.7518, 0.8058], ["O", 0.5118, 0.0568, 0.9588], ["O", 0.6999, 0.5831, 0.7102], ["O", 0.1639, 0.6053, 0.7514], ["Al", 0.1047, 0.2699, 0.7791], ["Sc", 0.856, 0.011, 0.6779], ["Al", 0.4915, 0.705, 0.737], ["O", 0.3593, 0.3284, 0.8011], ["Al", 0.6608, 0.3072, 0.8781], ["O", 0.8222, 0.1171, 0.8588], ["Al", 0.6921, 0.5839, 0.8888], ["O", 0.1214, 0.9264, 0.8117], ["O", 0.7937, 0.9227, 0.7991], ["Al", 0.9689, 0.5626, 0.8808], ["Al", 0.3916, 0.3833, 0.7326], ["O", 0.7178, 0.3453, 0.9602], ["O", 0.1251, 0.7721, 0.6518], ["Sc", 0.7112, 0.9196, 0.8847], ["O", 0.9927, 0.5358, 0.9632], ["Al", 0.2955, 0.9633, 0.7147], ["Al", 0.1404, 0.585, 0.7881], ["Sc", 0.6742, 0.9529, 0.7702], ["Al", 0.8049, 0.7595, 0.7336], ["O", 0.4696, 0.0902, 0.7006], ["Al", 0.2722, 0.7652, 0.6664], ["O", 0.2681, 0.1573, 0.8527], ["O", 0.8787, 0.1992, 0.6564], ["Al", 0.3436, 0.5112, 0.6729], ["O", 0.5032, 0.5373, 0.6546], ["O", 0.2136, 0.2706, 0.7481], ["O", 0.992, 0.2757, 0.7508], ["O", 0.5535, 0.9247, 0.9002], ["Al", 0.4735, 0.2258, 0.6784], ["O", 0.5367, 0.5272, 0.8699], ["Al", 0.3338, 0.5057, 0.9449], ["Al", 0.3746, 0.4931, 0.7923], ["O", 0.682, 0.5181, 0.9243]]}, "definitions": "The barrier for holes is the channel's valence edge less the insulator's, and that for electrons is the insulator's conduction edge less the channel's. By our own rule, the glass's valence edge passes over one filled level for every 20 anions, which in oxides usually puts it 0.2 to 0.7 eV under the highest, and with nitrogen can put it further. Its conduction edge passes over up to as many empty levels that are spread over fewer than ten atoms.", "run_times": ["r²SCAN and HSE06 on the channel's crystal (4 atoms): 11 s on 16 vCPUs (Intel Xeon).", "melt, quench and vibrations of the glass with PET-MAD, 6 runs (125 atoms): 1,288 to 2,532 s each on 4 vCPUs (AMD EPYC, Intel Xeon).", "r²SCAN relaxation of the glass in the DFT code, 6 runs (125 atoms): 91 to 264 s each on 16 vCPUs (AMD EPYC).", "levels of the glass in the DFT code, once with HSE06 and twice with dielectric-dependent PBE0, 6 runs (125 atoms): 146 to 462 s each on 16 vCPUs (AMD EPYC, Intel Xeon).", "melt and quench of the insulator on the channel with PET-MAD, 10 runs (302 atoms): 1,386 to 2,720 s each on 16 vCPUs (AMD EPYC).", "r²SCAN relaxation of the stack in the DFT code, 10 runs (392 atoms): 270 to 1,560 s each on 16 vCPUs (AMD EPYC, Intel Xeon)."]}